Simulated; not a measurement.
{"formula": "Cs4NpF10", "space_group": "I4/m", "property": "magnetic ground state among collinear orders", "method": {"name": "r²SCAN+U (U = 1 eV on Np)", "program": "dft", "known_error": "Our tests don't give its error for the magnetic order of a compound of Np or Pu, and it can choose the wrong order, or give one to a crystal that really has none."}, "notes": ["The moments are spins alone, and a site's is that within a sphere whose radius is about 0.4 of its atom's shortest bond.", "The values with spin–orbit coupling rest on a further run, with no atom moved and the spins started along c. All the others leave it out. A small change in an actinide's spin doesn't show that the coupling matters little.", "The moments on neptunium are the spins alone, without the orbital moment, which opposes the spin and is usually as large or larger. The real moments on neptunium, and their order, may be quite different, or they may vanish."], "caution": "Some of these results are doubtful; see the notes after them.", "values": {"magnetic_order": "ferromagnetic", "kind_of_order_is_decided_in_this_method": false, "net_moment_μB_per_formula_unit": 1.0, "magnetisation_T": 0.033, "site_moments_μB": {"Np": 1.0}, "with_spin_orbit": {"sizes_of_spin_moments_μB": {"Np": 0.89}, "net_spin_moment_μB_per_formula_unit": 0.9}, "without_it_on_the_same_k_points": {"sizes_of_spin_moments_μB": {"Np": 1.0}, "net_spin_moment_μB_per_formula_unit": 1.0}, "list_of_orders": [{"order": "parallel spins", "energy_meV_per_magnetic_atom": 0}, {"order": "spins opposed in none of the Np–Np pairs at 6.77 Å and all at 7.97 Å", "energy_meV_per_magnetic_atom": 0.0}, {"order": "spins opposed in all of the Np–Np pairs at 6.77 Å and half at 7.97 Å", "energy_meV_per_magnetic_atom": 0.0}, {"order": "spins opposed in none of the Np–Np pairs at 6.77 Å and half at 7.97 Å", "energy_meV_per_magnetic_atom": 0.1}]}, "structure": {"cell": {"a": 10.209, "c": 6.766}, "sites": [["Cs", "8h", 0.1952, 0.4068, 0], ["Np", "2a", 0, 0, 0], ["F", "4d", 0, 0.5, 0.25], ["F", "16i", 0.0824, 0.1484, 0.1811]], "relaxed_in": "r²SCAN+U (U = 1 eV on Np)", "starting_structure": "a calculated one from the Alexandria database"}, "ground_state": {"method": "r²SCAN+U", "program": "dft", "energy_above_hull_meV_per_atom": 0}, "notes_on_the_results": {"notes": ["By their coarse meshes of k-points, the list's energies can be several meV off.", "The lowest orders that were compared lie within 1 meV per magnetic atom of each other, so in this method the crystal would order only below about 10 K, if at all, unless other pairs of spins couple more strongly.", "The magnetic order is undecided, since the lowest states are too close to rank with confidence. One of them has opposed spins and no net moment, and the values are for another.", "This is the lowest state found from five collinear starts. The list's distances and energies, per Np, are from rougher runs with fewer k-points, on the structure relaxed from parallel spins. With the full k-points, and relaxed only where that promised a gain, the best other state lies 0.1 meV per Np higher. The list leaves out the state without moments, which lies at +963.", "The electrons with a U may settle in several states, and this is the lowest that a search found in this cell."]}}